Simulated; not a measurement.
{"formula": "Zr5AgGe3", "space_group": "P6_3/mcm", "property": "electric field gradients and quadrupole couplings", "method": {"name": "r²SCAN", "program": "dft", "known_error": "In our tests on 74 crystals, 83 quadrupole couplings of various elements lay typically 10% from the measured ones, and within 25% four times in five, though small ones can be far off."}, "notes": ["The gradients are for atoms at rest. Vzz is the tensor's principal value of largest size. A coupling is the size of eQVzz/h, for the isotope's tabulated quadrupole moment Q (Stone, IAEA, INDC(NDS)-0833, 2021). A site's number counts its element's sites in the structure's order."], "caution": "Some of these results are doubtful; see the notes after them.", "structure": {"cell": {"a": 8.361, "c": 5.723}, "sites": [["Zr", "4d", "1/3", "2/3", 0], ["Zr", "6g", 0.2955, 0, 0.25], ["Ag", "2b", 0, 0, 0], ["Ge", "6g", 0.6295, 0, 0.25]], "relaxed_in": "r²SCAN", "starting_structure": "a guess, made by putting other elements into another crystal's structure, and relaxing or resizing it with learned potentials"}, "values": {"sites": {"Zr1": {"Vzz_1e21_V_per_m2": 4.08, "asymmetry": 0.0, "isotope": "91Zr", "quadrupole_coupling_size_MHz": 17.4, "highest_NQR_line_MHz": 5.22}, "Zr2": {"Vzz_1e21_V_per_m2": -5.59, "asymmetry": 0.06, "isotope": "91Zr", "quadrupole_coupling_size_MHz": 23.8, "highest_NQR_line_MHz": 7.13}, "Ag": {"Vzz_1e21_V_per_m2": -5.01, "asymmetry": 0.0}, "Ge": {"Vzz_1e21_V_per_m2": 2.9, "asymmetry": 0.74, "Vzz_axis": "along c", "isotope": "73Ge", "quadrupole_coupling_size_MHz": 13.7, "highest_NQR_line_MHz": 2.18}}}, "ground_state": {"method": "r²SCAN", "program": "dft", "energy_above_hull_meV_per_atom": 100, "magnetic_order": "none"}, "notes_on_the_results": {"notes": ["By Löwdin's projections, Ge's p orbital along the axis of Vzz holds 1.05 electrons, and the two across it 1.09 each on average. These counts move charge from anions to cations, so they compare only between sites with like neighbours, and to about 0.03 electron. In our tests an imbalance of under 0.2 electron followed the gradient poorly.", "At Zr1, Zr2 and Ag, a coarser mesh of k-points may change the gradient by up to a quarter, or by 0.04 × 10²¹ V/m² where it is small."]}, "run_times": {"this_property": ["r²SCAN single point with electric field gradients (18 atoms, 704 k-points): 21 s on 16 vCPUs (Intel Xeon).", "r²SCAN single point with electric field gradients (18 atoms, 324 k-points): 57 s on 4 vCPUs (Intel Xeon).", "r²SCAN single point (18 atoms, 324 k-points): 87 s on 4 vCPUs (Intel Xeon).", "Together these used 15 vCPU-minutes."]}}